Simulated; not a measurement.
{"formula": "Ga2S3", "space_group": "C2/m", "property": "orbital make-up of the electronic states", "method": {"name": "r²SCAN+rVV10, with Löwdin's projections of the states", "program": "our DFT code", "known_error": "In our tests on 61 crystals, our DFT code and VASP agreed within 0.05 eV on a centre and 1 point on a share nine times in ten, but another choice of orbitals often changes a share by 10 to 60% of itself, and typically moves a centre by 0.1 eV, or by 0.3 for an early metal's d and 0.7 for a metal's p."}, "notes": ["Our DFT code projects the states on free atoms' orbitals, made orthogonal by Löwdin's method, and our own script averages over energy, so counts and shares are approximate.", "A shell's centre is the mean energy of the middle 80% of its filled states, over all its element's atoms, and its marks are the means around their 10% and 90% points. Its count includes its share of the bonds, so a formally empty shell has one too.", "Energies are from the valence-band top, and states are counted down to −17 eV. A shell may have gaps between its marks, so its centre is a mean and needn't be a level. Weight in a distant band can pull a mark far out, and the centre too.", "The shares of the highest filled and the lowest empty state are means over any states that are degenerate with them. Those within 0.3 eV can differ, since a flatter band nearby can outweigh that state.", "The rest of the states lies in shells that aren't named, such as most elements' outer s, or in no orbital, as between the atoms.", "The remaining notes are on the crystal's structure and ground state.", "The gap in r²SCAN+rVV10 is typically 20 to 30% too narrow, by our tests."], "caution": "The crystal's structure or ground state is in some doubt; see the notes after the results.", "structure": {"cell": {"a": 13.397, "b": 3.691, "c": 9.17, "beta": 97.53}, "sites": [["Ga", "4i", 0.1108, 0, 0.3292], ["Ga", "4i", 0.3609, 0, 0.2702], ["S", "4i", 0.0508, 0, 0.7975], ["S", "4i", 0.2067, 0, 0.1516], ["S", "4i", 0.3648, 0, 0.5232]], "relaxed_in": "r²SCAN+rVV10", "starting_structure": "a calculated one from the Alexandria database"}, "values": {"filled_shells": {"Ga 4s": {"electrons_per_atom": 0.9, "centre_eV": -8.31, "lower_mark_eV": -14.2, "upper_mark_eV": -4.7}, "Ga 4p": {"electrons_per_atom": 1.7, "centre_eV": null, "lower_mark_eV": null, "upper_mark_eV": -2.5}, "S 3p": {"electrons_per_atom": 4.6, "centre_eV": -3.16, "lower_mark_eV": -6.5, "upper_mark_eV": -1.1}}, "shares_within_0.3_eV_of_the_valence_band_top_percent": {"S 3p": 95, "Ga 4p": 3, "the rest": 2}, "shares_within_0.3_eV_of_the_conduction_band_bottom_percent": {"Ga 4s": 44, "S 3p": 20, "Ga 4p": 12, "the rest": 23}, "shares_of_the_highest_filled_state_percent": {"S 3p": 97, "Ga 4p": 2, "the rest": 1}, "shares_of_the_lowest_empty_state_percent": {"Ga 4s": 49, "S 3p": 18, "Ga 4p": 8, "the rest": 25}}, "ground_state": {"method": "r²SCAN+rVV10", "program": "our DFT code", "energy_above_hull_meV_per_atom": 53, "magnetic_order": "none"}, "notes_on_the_results": {"notes": ["Part of Ga 4p lies far down, among the s bands, which pull its lower mark down to −13.8 eV, and can pull its centre too, which comes out at −6.70 eV, so neither is given as a value.", "The remaining notes are on the crystal's structure and ground state.", "The crystal lies 53 meV per atom above another structure of this formula, a measured one (COD 8101056) in space group Cc."]}, "run_times": {"this_property": ["Our DFT code, r²SCAN+rVV10 single point with density of states (10 atoms, 147 k-points, 1,536-point k-mesh for the density of states): 24 s on 16 vCPUs (AMD EPYC)."]}}